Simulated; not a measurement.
{"formula": "MgHgS2", "space_group": "R3m", "property": "vacancy", "of": {"defect": "Mg vacancy", "charge": 0}, "method": {"name": "r²SCAN supercell, relaxed in a fixed cell", "program": "dft", "known_error": "In 25 pure metals the vacancy's energy was 0.3 eV from the measured one on average and up to 1.1 eV off, and five vacancies other than O's in compounds with a gap were 0.2 to 1.1 eV too low; no alloy or metallic compound was checked, and of magnetic compounds only two oxides, whose O vacancies were 0.3 and 0.9 eV too high."}, "notes": ["It is in a supercell of 64 atoms that repeats every 11.6 Å.", "In the compound the chemical potential of Mg is at most its element's, and wherever it is lower, the vacancy costs less by as much.", "Only the neutral defect was calculated, though in a crystal with a gap a charged one may cost less.", "The values leave out spin–orbit coupling."], "caution": "Some of these results are doubtful; see the notes after them.", "values": {"formation_energy_with_its_atom_put_in_its_element_eV": 5.37, "element_as": "hcp Mg (space group P6_3/mmc)", "change_of_net_moment_muB": 0.0}, "structure": {"cell": {"a": 4.107, "c": 19.958}, "sites": [["Mg", "3a", 0, 0, 0], ["Hg", "3a", 0, 0, 0.4967], ["S", "3a", 0, 0, 0.3685], ["S", "3a", 0, 0, 0.8772]], "relaxed_in": "r²SCAN", "starting_structure": "a calculated one from the Alexandria database"}, "ground_state": {"method": "r²SCAN", "program": "dft", "energy_above_hull_meV_per_atom": 40, "magnetic_order": "none"}, "notes_on_the_results": {"notes": ["With no atom moved, it would take 6.21 eV in a run without spin, and perhaps far less with spin.", "Relaxing moves the nearest atoms: 4 S by between 0.74 Å inwards and 0.02 Å outwards. That counts only the distance from the site, and the whole move is up to 1.15 Å. The distances that shorten by 0.4 Å or more, to under 3.6 Å, are 1 S–S from 3.94 to 2.10 Å and 2 Hg–Mg from 4.14 to 3.54 Å. One further Hg atom moves by 0.8 Å.", "The crystal's gap in r²SCAN is 1.13 eV, and the vacancy leaves no level deep in it, and no free electrons or holes.", "A learned potential (PET-OMat) gave DFT its first guess. It also pushed the atoms around this vacancy to look for other minima, and the lowest that it reached in that way led DFT to the form that counts. Such a search can miss a still lower one. Two further starting structures for DFT had a new bond between two of the vacancy's anions. Those gave no clearly lower form. Also relaxed: the same site from its first guess, 0.39 eV higher (its largest move is S's 0.25 Å); the same site from a starting structure with bonded anions, 0.86 eV higher (its largest move is S's 1.03 Å and its shortest new contact is S–S at 2.11 Å).", "The remaining notes are on the crystal's structure and ground state.", "Another structure of this formula, one from Alexandria in space group Pna2_1, lies 5 meV per atom below the crystal.", "Without spin–orbit coupling, a narrow gap in r²SCAN of a compound of Sb, Te, Hg or Tl can be too wide as well as too narrow."]}, "run_times": {"this_property": ["The learned potential PET-OMat, relaxations of a supercell with a vacancy (63 atoms, 1 defect position): 50 s on 16 vCPUs (AMD EPYC).", "r²SCAN relaxation in a fixed cell, 5 runs (4 k-points): from 19 s (63 atoms, 6 steps) to 46 s (63 atoms, 12 steps) on 16 vCPUs (AMD EPYC), summing to 2.6 min.", "r²SCAN single point, 9 runs (63 atoms): from 18 s (4 k-points, spin-polarised) to 51 s (3×3×3 k-mesh) on 16 vCPUs (AMD EPYC), summing to 3.7 min.", "r²SCAN single point, 2 runs: 12 s (4 atoms, 432 k-points) and 29 s (63 atoms, 4 k-points) on 4 vCPUs (AMD EPYC).", "Together these used 2.0 vCPU-hours.", "Its runs, timed or not, include those on the perfect crystal, but not any shared ones behind its element's energy."]}}